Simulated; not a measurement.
{"formula": "Co5Ni2Pt", "space_group": "Pmmn", "property": "relaxed structure and formation energy", "method": {"name": "r²SCAN", "program": "dft", "known_error": "On magnetic metals in our tests, it missed measured formation enthalpies by 0.08 eV per atom and volumes by 2% on average. Its competing phases and elements may have used any of our builds. Put on one zero, their energies agreed within 0.13 meV per atom in nine of ten, but about one magnetic run in fifty ended in another state."}, "notes": ["A learned potential took the relaxation's first steps, and DFT finished it. No distortion of lower symmetry was looked for, except any that an order of spins or orbitals brings, so the crystal may be unstable against one.", "The values with spin–orbit coupling rest on a further run, with no atom moved and the spins started along c. All the others leave it out.", "The hull is built from a list of measured and predicted phases of these elements, in the same method. Most of those were relaxed by a learned potential and then loosely by DFT, which in a few left the potential's cell as it was.", "In our tests the cohesive energies of 22 transition metals missed by 0.4 eV per atom on average, and a compound carries its elements' errors in proportion.", "The states at the Fermi level are averaged over about 0.1 eV.", "A label such as Co1 counts that element's sites, in the structure's order.", "The formation energy is relative to ferromagnetic fcc Co (lower in r²SCAN than its usual form), ferromagnetic fcc Ni and fcc Pt.", "Our list of phases has no other structure of this formula, so none was compared.", "r²SCAN puts the magnetic metals Cr, Fe and Co too low in energy beside many of their compounds, so one that has been made can seem unstable, most of all where that element is among its competing phases. In our tests, the formation energies of CoSb, Co₂P, Zr₂Co, HfCo₂, FeGe, FeSi and Cr₃Si lay about 0.1 to 0.2 eV per atom above measured ones, but those of Pt's alloys with Cr or Fe (CrPt₃, FePt, FePt₃ and Fe₃Pt) lay about as far below.", "r²SCAN can give a metal moments that are too large, or that the real one lacks, and can choose the wrong order."], "structure": {"origin_choice": 2, "cell": {"a": 4.057, "b": 10.174, "c": 4.381}, "sites": [["Co", "2a", 0.25, 0.25, 0.1872], ["Co", "4e", 0.25, 0.005, 0.168], ["Co", "4e", 0.25, 0.618, 0.6646], ["Ni", "4e", 0.25, 0.1218, 0.6684], ["Pt", "2b", 0.25, 0.75, 0.1651]], "relaxed_in": "r²SCAN", "before_relaxation": {"source": "a calculated one from the Alexandria database", "space_group": "Pmmn", "origin_choice": 2, "cell": {"a": 4.103, "b": 10.223, "c": 4.422}, "sites": [["Co", "2a", 0.25, 0.25, 0.1834], ["Co", "4e", 0.25, 0.0045, 0.1664], ["Co", "4e", 0.25, 0.6193, 0.6652], ["Ni", "4e", 0.25, 0.1209, 0.6638], ["Pt", "2b", 0.25, 0.75, 0.1651]]}}, "values": {"formation_energy_eV_per_atom": -0.039, "energy_above_hull_meV_per_atom": 32, "cohesive_energy_eV_per_atom": 4.87, "band_gap_eV": 0.0, "states_at_fermi_level_per_eV_per_atom": 0.65, "unenhanced_sommerfeld_coefficient_mJ_per_K2_per_mol_of_atoms": 1.53, "density_g_per_cm3": 11.15, "volume_Å3_per_atom": 11.3, "magnetic_order": "ferromagnetic", "kind_of_order_is_decided_in_this_method": true, "net_moment_μB_per_formula_unit": 11.09, "formation_energy_with_spin_orbit_eV_per_atom": -0.038, "band_gap_with_spin_orbit_eV": 0.0, "states_at_fermi_level_with_spin_orbit_per_eV_per_atom": 0.64, "dimensions_of_bonding": 3, "is_polar": false, "nearest_neighbours_Å": {"Co–Co": 2.44, "Co–Ni": 2.44, "Ni–Pt": 2.52}, "neighbours": {"Co1": "4 Ni (2 at 2.48 and 2 at 2.62 Å), 6 Co (2 at 2.49 and 4 at 2.52 Å) and 2 Pt at 2.55 Å [anticuboctahedron]", "Co2": "7 Co at 2.44 to 2.54 Å, 4 Ni (2 at 2.49 and 2 at 2.51 Å) and 1 Pt at 2.59 Å [anticuboctahedron]", "Co3": "3 Ni (1 at 2.44 and 2 at 2.50 Å), 7 Co at 2.44 to 2.69 Å and 2 Pt at 2.57 Å [anticuboctahedron]", "Ni": "9 Co at 2.44 to 2.62 Å, 2 Pt at 2.52 Å and 1 Ni at 2.61 Å [anticuboctahedron]", "Pt": "4 Ni at 2.52 Å and 8 Co (2 at 2.55, 4 at 2.57 and 2 at 2.59 Å) [anticuboctahedron]"}, "lowest_mixture_of_other_formulas": [{"formula": "CoNi", "space_group": "Pmma", "share_of_atoms": 0.5, "formation_energy_eV_per_atom": -0.024, "structure_is_from": "our own calculations"}, {"formula": "Co3Pt", "space_group": "P6_3/mmc", "share_of_atoms": 0.5, "formation_energy_eV_per_atom": -0.117, "structure_is_from": "the Materials Project"}], "energy_above_that_mixture_meV_per_atom": 32}, "run_times": {"relaxation_and_ground_state": ["The learned potential PET-OMat, first guess at the structure, which DFT may not use (16 atoms): 10 s on 4 vCPUs (AMD EPYC).", "r²SCAN single point, 2 runs (16 atoms): 20 s (252 k-points, light settings) and 21 s (60 k-points, spin-polarised) on 4 vCPUs (Intel Xeon).", "r²SCAN single point, 44 runs (spin-polarised): from 10 s (16 atoms, 294 k-points, light settings) to 1.7 min (32 atoms, 147 k-points, light settings) on 16 vCPUs, summing to 26 min.", "r²SCAN relaxation, 5 runs (spin-polarised): from 24 s (16 atoms, 210 k-points, 5 steps) to 90 s (16 atoms, 210 k-points, 11 steps) on 16 vCPUs (AMD EPYC), summing to 5.0 min.", "r²SCAN single point with band energies (16 atoms, 504 k-points, bands at 240 k-points, spin-polarised): 69 s on 16 vCPUs (AMD EPYC).", "r²SCAN single point with density of states (16 atoms, 147 k-points, 1,176-point k-mesh for the density of states, spin-polarised): 29 s on 16 vCPUs (AMD EPYC).", "r²SCAN+SOC single point with density of states (16 atoms, 147 k-points, 1,176-point k-mesh for the density of states): 2.6 min on 16 vCPUs (AMD EPYC).", "Together these used 9.4 vCPU-hours."]}}